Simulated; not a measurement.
{"formula": "K2Tb2ZrS6", "space_group": "C2/m", "property": "relaxed structure and formation energy", "method": {"name": "r²SCAN+rVV10", "program": "our DFT code"}, "notes": ["A learned potential took the relaxation's first steps, and DFT finished it. No distortion of lower symmetry was looked for, except any that an order of spins or orbitals brings, so the crystal may be unstable against one.", "The hull is built from a list of measured and predicted phases of these elements, in the same method. Most of those were relaxed by a learned potential and then loosely by DFT, which in a few left the potential's cell as it was.", "A label such as S1 counts that element's sites, in the structure's order.", "Our list of phases has no other structure of this formula, so none was compared.", "Tb is calculated as trivalent, with its 4f electrons held in the core, so their moment and levels are left out. Its PAW file is pslibrary's, regenerated with an added f projector that was set by agreement with VASP.", "Holding 4f in the core leaves false steps in formation energy from one lanthanide to the next. The energy above the hull mostly cancels these steps. A frozen 4f shell overstates the lanthanides' contraction. In our r²SCAN tests against measured cells, insulators' volumes were typically 2% too large with Pr or Nd and 1 to 2% too small with Dy to Tm, against 0.5% too large with Y, La or Lu.", "The gap in r²SCAN+rVV10 is usually too narrow, but the 4f levels that are left out, above all Pr's and Tb's, can really lie inside a wide gap, and make the real one narrower still."], "values": {"formation_energy_eV_per_atom": -2.091, "energy_above_hull_meV_per_atom": 0, "band_gap_eV": 2.2, "gap_is_direct": false, "least_direct_gap_eV": 2.48, "density_g_per_cm3": 3.84, "volume_Å3_per_atom": 26.7, "magnetic_order_without_4f_moments": "none", "dimensions_of_bonding": 3, "is_polar": false, "nearest_neighbours_Å": {"Zr–S": 2.59, "Tb–S": 2.74, "K–S": 3.15}, "neighbours": {"K": "6 S (2 at 3.15, 2 at 3.16 and 2 at 3.21 Å) [KS₆ octahedron, angles 72 to 105°]", "Tb": "6 S (4 at 2.74 and 2 at 2.75 Å) [TbS₆ octahedron, angles 83 to 95°]", "Zr": "6 S (2 at 2.59 and 4 at 2.60 Å) [ZrS₆ octahedron]", "S1": "1 Zr at 2.59 Å, 2 Tb at 2.74 Å and 2 K at 3.15 Å", "S2": "1 Zr at 2.60 Å, 2 Tb at 2.74 and 2.75 Å and 2 K at 3.16 and 3.21 Å"}, "shortest_distances_of_other_pairs_Å": {"K–K": 3.88, "Tb–Tb": 3.89, "Tb–Zr": 3.9}, "lowest_mixture_of_other_formulas": [{"formula": "K3Tb3ZrS8", "space_group": "R-3m", "share_of_atoms": 0.909, "formation_energy_eV_per_atom": -2.121, "structure_is_from": "Alexandria"}, {"formula": "ZrS2", "space_group": "P-3m1", "share_of_atoms": 0.091, "formation_energy_eV_per_atom": -1.796, "structure_is_from": "the Materials Project"}], "energy_above_that_mixture_meV_per_atom": 0}, "structure": {"cell": {"a": 6.803, "b": 11.691, "c": 7.74, "beta": 107.39}, "sites": [["K", "4g", 0, 0.1704, 0], ["Tb", "4h", 0, 0.3337, 0.5], ["Zr", "2c", 0, 0, 0.5], ["S", "4i", 0.2472, 0, 0.3026], ["S", "8j", 0.2259, 0.1585, 0.6984]], "relaxed_in": "r²SCAN+rVV10", "before_relaxation": {"source": "a calculated one from the Alexandria database", "space_group": "C2/m", "cell": {"a": 6.855, "b": 11.767, "c": 7.884, "beta": 107.08}, "sites": [["K", "4g", 0, 0.1694, 0], ["Tb", "4h", 0, 0.3336, 0.5], ["Zr", "2c", 0, 0, 0.5], ["S", "4i", 0.2485, 0, 0.3059], ["S", "8j", 0.2244, 0.1588, 0.6952]]}}, "notes_on_the_results": {"notes": ["Through its 6 S, Tb shares edges with 3 Tb and 3 Zr. Through its 6 S, Zr shares edges with 6 Tb. That count leaves out K.", "The formation energy is relative to bcc K, hcp Tb (taken without spin, though weak 5d moments would lower that metal by about 20 meV per atom in r²SCAN with 4f frozen), ω-Zr (lower in r²SCAN+rVV10 than its usual form) and orthorhombic S₈.", "The relaxed crystal is itself among the listed phases, one from Alexandria.", "No moments survive from a start with parallel spins.", "The band gap is indirect, from Γ to the zone-boundary point k = (0, 1, 0). The least direct gap lies at the zone-boundary point k = (0, 1, 0). Here k is in the reciprocal axes of the conventional cell."], "on_the_method": {"known_error": "On compounds with a large volume per atom in our tests, it missed measured formation enthalpies by 0.06 eV per atom and volumes by 1.7% on average. Its competing phases and elements may have used any of our builds. Put on one zero, their energies agreed within 0.13 meV per atom in nine of ten, but about one magnetic run in fifty ended in another state."}}, "run_times": {"relaxation_and_ground_state": ["The learned potential PET-OMat, first guess at the structure, which DFT may not use (11 atoms): 6 s on 4 vCPUs (Intel Xeon).", "Our DFT code, r²SCAN+rVV10 single point (11 atoms, 32 k-points, spin-polarised): 32 s on 4 vCPUs (Intel Xeon).", "Our DFT code, r²SCAN+rVV10 single point (11 atoms, 180 k-points): 11 s on 16 vCPUs (Intel Xeon).", "Our DFT code, r²SCAN+rVV10 relaxation (11 atoms, 32 k-points, 5 steps): 7 s on 16 vCPUs (Intel Xeon).", "Our DFT code, r²SCAN+rVV10 single point with band energies (11 atoms, 32 k-points, bands at 76 k-points): 7 s on 16 vCPUs (Intel Xeon).", "Our DFT code, r²SCAN+rVV10 single point with band energies (11 atoms, 32 k-points, bands at 10 k-points): 17 s on 4 vCPUs (Intel Xeon).", "Together these used 10 vCPU-minutes."]}}